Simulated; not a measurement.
{"formula": "Mn2InO5", "space_group": "Cmcm", "property": "magnetic moments under pressure", "method": {"name": "r²SCAN+U (U = 1.7 eV on Mn), from cells of slightly less and more volume with the shape and atoms relaxed, at 0 K", "program": "dft", "known_error": "In our tests of r²SCAN on three strongly magnetic metals, the net moment's fall with pressure was within 12% of the measured one in two of them, but three times too small in YFe₂, and in 29 crystals whose d ln m/d ln V was 1 or more, another meta-GGA found no magnetic order in half, and typically differed by a factor of two in the rest."}, "notes": ["The remaining notes are on the crystal's structure and ground state.", "r²SCAN+U can choose the wrong magnetic order, or give one to a crystal that really has none."], "caution": "The crystal's structure or ground state is in some doubt; see the notes after the results.", "structure": {"cell": {"a": 3.967, "b": 9.699, "c": 9.967}, "sites": [["Mn", "8f", 0, 0.1374, 0.0552], ["In", "4c", 0, 0.7948, 0.25], ["O", "4c", 0, 0.211, 0.25], ["O", "8f", 0, 0.0474, 0.6092], ["O", "8f", 0, 0.3136, 0.551]], "relaxed_in": "r²SCAN+U (U = 1.7 eV on Mn)", "starting_structure": "a calculated one from the Alexandria database"}, "values": {"log_moment_slope_with_log_volume": 0.49, "hydrostatic_bulk_modulus_GPa": 152}, "ground_state": {"method": "r²SCAN+U", "program": "dft", "energy_above_hull_meV_per_atom": 100, "magnetic_order": "antiferromagnetic"}, "notes_on_the_results": {"notes": ["With 2% less and more volume (steps of 0.02 in ln V), and the shape and atoms relaxed, in the same magnetic order, the pressure changes by +3.19 and −2.90 GPa, which is a bulk modulus of 152 GPa. Each 1% of volume changes a by 0.34%, b by 0.37% and c by 0.29%.", "The integral of the spin density's size, which is 0.97 μB per atom, changes by −0.97% when squeezed and by +1.01% when stretched, so d ln m/d ln V is 0.49.", "The remaining notes are on the crystal's structure and ground state.", "Another structure of this formula, one from the Materials Project in space group Pbam, lies 94 meV per atom below the crystal.", "The crystal comes out as a metal with its U, which suits insulators: a U favours moments, and an order of charges or orbitals that would open a gap can be missed."]}, "run_times": {"this_property": ["r²SCAN+U relaxation in a fixed cell, 8 runs (32 atoms, 240 k-points, spin-polarised): from 47 s (2 steps) to 1.9 min (3 steps) on 16 vCPUs, summing to 9.9 min."]}}